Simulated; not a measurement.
{"formula": "ZnSnP2", "space_group": "I-42d", "property": "relaxed structure and ground state", "method": {"name": "LAK", "program": "VASP 6.6.1", "in_general": "The crystal is relaxed with density functional theory in VASP, a plane-wave PAW code, using LAK, a meta-GGA functional, with spin. DFT starts from a learned potential's guess (PET-MAD or PET-OMat) where that lies near the starting structure, and from the starting structure too where the guess goes far. A few collinear magnetic orders are tried wherever a moment survives, and the relaxation keeps the starting symmetry unless such an order lowers it. All this is at 0 K, for perfectly ordered crystals, without zero-point energy, spin–orbit coupling, a Hubbard U or long-range dispersion forces. VASP gives the energies, forces and stresses, and our own optimiser moves the atoms and the cell, with the stress corrected for the finite cutoff."}, "values": {"volume_Å3_per_atom": 23.59, "density_g_per_cm3": 4.33, "formation_energy_eV_per_atom": -0.304, "band_gap_eV": 1.45, "least_direct_gap_eV": 1.45, "magnetic_order": "none"}, "structure": {"cell": {"a": 5.733, "c": 11.483}, "sites": [["Zn", "4a", 0, 0, 0], ["Sn", "4b", 0, 0, 0.5], ["P", "8d", 0.2318, 0.25, 0.125]], "relaxed_in": "LAK", "starting_structure": "a calculated one from the Materials Project", "before_relaxation": {"space_group": "I-42d", "cell": {"a": 5.648, "c": 11.324}, "sites": [["Zn", "4a", 0, 0, 0], ["Sn", "4b", 0, 0, 0.5], ["P", "8d", 0.2286, 0.25, 0.125]]}}, "notes_on_the_results": {"notes": ["Relaxed ZnSnP₂: space group I-42d, 8 atoms in the primitive cell, 23.59 Å³ per atom, 4.33 g/cm³", "Neighbours: Zn has 4 P at 2.42 Å [ZnP₄ tetrahedron]. Sn has 4 P at 2.55 Å [SnP₄ tetrahedron]. P has 2 Zn at 2.42 Å and 2 Sn at 2.55 Å.", "Formation energy: −0.304 eV per atom, from hcp Zn (space group P6_3/mmc), grey Sn (space group Fd-3m) and black P (space group Cmce; measured enthalpies usually start from red P or else from white P, which lies higher).", "Magnetism: no moments survive from a start with parallel spins.", "Band gap (LAK): 1.45 eV, direct, at Γ."]}, "run_times": {"this_calculation": ["VASP, LAK single point, 2 runs (8 atoms): 2.5 min (147 k-points) and 2.5 min (32 k-points, spin-polarised, light settings) on 4 vCPUs (Intel Xeon).", "The learned potential PET-OMat, finite-difference Hessian to precondition DFT's relaxation (8 atoms): 13 s on 4 vCPUs (AMD EPYC).", "VASP, LAK relaxation (8 atoms, 32 k-points, 4 steps): 4.8 min on 4 vCPUs (Intel Xeon).", "VASP, LAK single point with band energies (8 atoms, 75 k-points, bands at 62 k-points): 7.2 min on 4 vCPUs (Intel Xeon).", "Together these used 68 vCPU-minutes."]}}